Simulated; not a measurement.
{"formula": "Sc4CoRu2Ga", "space_group": "R-3m", "property": "relaxed structure and formation energy", "method": {"name": "r²SCAN", "program": "dft", "known_error": "On magnetic metals in our tests, it missed measured formation enthalpies by 0.08 eV per atom and volumes by 2% on average. Its competing phases and elements may have used any of our builds. Put on one zero, their energies agreed within 0.13 meV per atom in nine of ten, but about one magnetic run in fifty ended in another state."}, "notes": ["A learned potential took the relaxation's first steps, and DFT finished it. No distortion of lower symmetry was looked for, except any that an order of spins or orbitals brings, so the crystal may be unstable against one.", "The hull is built from a list of measured and predicted phases of these elements, in the same method. Most of those were relaxed by a learned potential and then loosely by DFT, which in a few left the potential's cell as it was.", "In our tests the cohesive energies of 22 transition metals missed by 0.4 eV per atom on average, and a compound carries its elements' errors in proportion.", "The states at the Fermi level are averaged over about 0.1 eV.", "A label such as Sc1 counts that element's sites, in the structure's order.", "Our list of phases has no other structure of this formula, so none was compared.", "r²SCAN puts the magnetic metals Cr, Fe and Co too low in energy beside many of their compounds, so one that has been made can seem unstable, most of all where that element is among its competing phases. In our tests, the formation energies of CoSb, Co₂P, Zr₂Co, HfCo₂, FeGe, FeSi and Cr₃Si lay about 0.1 to 0.2 eV per atom above measured ones, but those of Pt's alloys with Cr or Fe (CrPt₃, FePt, FePt₃ and Fe₃Pt) lay about as far below.", "A non-collinear magnetic order, of which none was calculated, may be lower.", "r²SCAN can give a metal moments that are too large, or that the real one lacks, and can choose the wrong order."], "caution": "Some of these results are doubtful; see the notes after them.", "values": {"formation_energy_eV_per_atom": -0.552, "energy_above_hull_meV_per_atom": 30, "cohesive_energy_eV_per_atom": 5.09, "band_gap_eV": 0.0, "states_at_fermi_level_per_eV_per_atom": 0.53, "unenhanced_sommerfeld_coefficient_mJ_per_K2_per_mol_of_atoms": 1.24, "density_g_per_cm3": 6.35, "volume_Å3_per_atom": 16.69, "magnetic_order": "antiferromagnetic", "kind_of_order_is_decided_in_this_method": true, "net_moment_μB_per_formula_unit": 0.0, "dimensions_of_bonding": 3, "is_polar": false, "nearest_neighbours_Å": {"Sc–Co": 2.69, "Sc–Ru": 2.74, "Sc–Ga": 2.82}, "neighbours": {"Sc1": "1 Co at 2.69 Å, 4 Ru (3 at 2.75 and 1 at 2.86 Å), 3 Ga at 2.82 Å and 6 Sc (3 at 3.21 and 3 at 3.34 Å)", "Sc2": "4 Ru (1 at 2.74 and 3 at 2.83 Å), 3 Co at 2.76 Å, 1 Ga at 2.87 Å and 6 Sc (3 at 3.13 and 3 at 3.21 Å)", "Co": "8 Sc (2 at 2.69 and 6 at 2.76 Å) and 6 Ru at 3.24 Å", "Ru": "8 Sc at 2.74 to 2.86 Å, 3 Ga at 3.20 Å and 3 Co at 3.24 Å", "Ga": "8 Sc (6 at 2.82 and 2 at 2.87 Å) and 6 Ru at 3.20 Å"}, "lowest_mixture_of_other_formulas": [{"formula": "Sc3Ru2Ga", "space_group": "P4/mmm", "share_of_atoms": 0.75, "formation_energy_eV_per_atom": -0.678, "structure_is_from": "OQMD"}, {"formula": "ScCo", "space_group": "Pm-3m", "share_of_atoms": 0.25, "formation_energy_eV_per_atom": -0.295, "structure_is_from": "the Materials Project"}], "energy_above_that_mixture_meV_per_atom": 30}, "structure": {"cell": {"a": 4.553, "c": 22.313}, "sites": [["Sc", "6c", 0, 0, 0.1205], ["Sc", "6c", 0, 0, 0.3715], ["Co", "3a", 0, 0, 0], ["Ru", "6c", 0, 0, 0.2486], ["Ga", "3b", 0, 0, 0.5]], "relaxed_in": "r²SCAN", "before_relaxation": {"source": "a calculated one from the Alexandria database", "space_group": "R-3m", "cell": {"a": 4.554, "c": 22.373}, "sites": [["Sc", "6c", 0, 0, 0.1198], ["Sc", "6c", 0, 0, 0.3714], ["Co", "3a", 0, 0, 0], ["Ru", "6c", 0, 0, 0.2488], ["Ga", "3b", 0, 0, 0.5]]}}, "notes_on_the_results": {"notes": ["The formation energy is relative to hcp Sc (ferromagnetic in r²SCAN, unlike the real metal; the moments lower that metal by about 40 meV per Sc atom), ferromagnetic fcc Co (lower in r²SCAN than its usual form), hcp Ru and α-Ga.", "In its magnetic order, a distortion strains the crystal by up to 0.5%, which is averaged out in the structure that is given."]}, "run_times": {"relaxation_and_ground_state": ["The learned potential PET-OMat, first guess at the structure, which DFT may not use (8 atoms): 10 s on 4 vCPUs (AMD EPYC).", "r²SCAN single point, 4 runs: from 8 s (8 atoms, 256 k-points, light settings) to 26 s (16 atoms, 128 k-points, spin-polarised, light settings) on 4 vCPUs (AMD EPYC), summing to 59 s.", "r²SCAN single point, 5 runs (spin-polarised): from 10 s (16 atoms, 128 k-points, light settings) to 36 s (16 atoms, 432 k-points) on 16 vCPUs (AMD EPYC), summing to 90 s.", "r²SCAN relaxation, 2 runs (spin-polarised, 5 steps): 9 s (8 atoms, 256 k-points) and 27 s (16 atoms, 128 k-points) on 16 vCPUs (AMD EPYC).", "r²SCAN single point with band energies (16 atoms, 432 k-points, bands at 276 k-points, spin-polarised): 77 s on 16 vCPUs (AMD EPYC).", "Together these used 59 vCPU-minutes."]}}